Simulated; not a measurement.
{"formula": "SnSO4", "space_group": "Pnma", "property": "surface energy and band edges", "of": {"face": "(0 0 1)", "termination": "2 O, with Sn at 0.57 Å and S at 0.85 Å beneath it as cut"}, "method": {"name": "r²SCAN+rVV10 on a slab, with HSE06 for the band edges that are marked so", "program": "dft", "known_error": "In our tests on ten faces, ionisation energies were on average 0.4 eV off in HSE06 and 0.8 in r²SCAN, and up to 1.1 and 1.7 too low (MgO), and seven faces' affinities 0.3 and 0.4 eV off on average, and up to 0.9 and 1.2; the surface energy is untested."}, "notes": ["Layers, chains or molecules can stay where the learned potential left them, with forces under the limit, so the outer atoms' moves are unsure.", "The cut isn't flat, but goes round some atoms.", "The cut breaks 4.3 Sn–O (2.24 Å) bonds per nm², for the two new faces together.", "The slab is bare and stoichiometric. A learned potential (PET-OMat) chose its cut and starting positions, from which r²SCAN+rVV10 relaxed it, with its middle held. A reconstruction may have been missed.", "The values leave out spin–orbit coupling.", "The remaining notes are on the crystal's structure and ground state.", "The gap in r²SCAN+rVV10 is typically 20 to 30% too narrow, by our tests."], "structure": {"cell": {"a": 8.75, "b": 5.339, "c": 7.093}, "sites": [["Sn", "4c", 0.2153, 0.25, 0.2167], ["S", "4c", 0.0775, 0.25, 0.6767], ["O", "4c", 0.2014, 0.25, 0.5317], ["O", "4c", 0.4244, 0.25, 0.9036], ["O", "8d", 0.1002, 0.0229, 0.7963]], "relaxed_in": "r²SCAN+rVV10", "starting_structure": "a calculated one from the Materials Project", "slab": {"atoms": 72, "thickness_A": 21.3, "surface_cell": {"a": 5.34, "b": 8.75, "gamma": 90.0}}}, "values": {"surface_energy_J_per_m2": 0.36, "ionisation_energy_eV": 7.02, "electron_affinity_eV": 2.56, "ionisation_energy_hse06_eV": 7.5, "electron_affinity_hse06_eV": 2.23, "gap_at_face_eV": 4.46, "tensile_surface_stress_averaged_over_directions_N_per_m": -0.2, "outer_atoms_move_out_from_slab_middle_A": {"O": -0.13}}, "ground_state": {"method": "r²SCAN+rVV10", "program": "dft", "energy_above_hull_meV_per_atom": 54, "magnetic_order": "none"}, "notes_on_the_results": {"notes": ["Another cut of this face gives 0.4 J/m².", "The remaining notes are on the crystal's structure and ground state.", "The crystal's relaxation began in space group P2_1/c with 24 atoms in the primitive cell, and ended within 0.03 Å of the higher symmetry of space group Pnma."]}, "run_times": {"this_property": ["The learned potential PET-OMat, first guess at the structure, which DFT may not use (24 atoms): 8 s on 4 vCPUs (Intel Xeon).", "The learned potential PET-OMat, screening and relaxations of candidate slabs, 4 runs: from 2.9 min (at most 128 atoms, 1 face) to 13 min (at most 128 atoms, 12 faces) on 16 vCPUs (AMD EPYC), summing to 27 min.", "r²SCAN+rVV10 relaxation in a fixed cell, 8 runs (cell with vacuum): from 25 s (48 atoms, 6 k-points, 6 steps) to 63 s (72 atoms, 6 k-points, 11 steps) on 16 vCPUs (AMD EPYC), summing to 5.0 min.", "r²SCAN+rVV10 single point, 13 runs: from 8 s (24 atoms, 48 k-points) to 33 s (72 atoms, 12 k-points, cell with vacuum) on 16 vCPUs (AMD EPYC), summing to 4.3 min.", "r²SCAN+rVV10 single point, 2 runs (24 atoms): 14 s (36 k-points) and 17 s (40 k-points) on 4 vCPUs (AMD EPYC).", "r²SCAN+rVV10 single point with band energies, 4 runs (72 atoms, cell with vacuum): from 52 s (12 k-points, bands at 29 k-points) to 67 s (12 k-points, bands at 22 k-points) on 16 vCPUs (AMD EPYC), summing to 4.0 min.", "r²SCAN+rVV10 single point with band energies (24 atoms, 24 k-points, bands at 1 k-point): 12 s on 4 vCPUs (AMD EPYC).", "HSE06 single point with band energies (24 atoms, 24 k-points, bands at 2 k-points): 33 s on 16 vCPUs (AMD EPYC).", "HSE06 single point, 4 runs (48 atoms, 6 k-points, cell with vacuum): 52 to 90 s each on 16 vCPUs (AMD EPYC), summing to 4.9 min.", "Together these used 12 vCPU-hours.", "These runs were for 4 cuts of its faces together."]}}